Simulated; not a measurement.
{"formula": "WP", "space_group": "Pnma", "property": "surface energy and work function", "of": {"face": "(0 0 1)", "termination": "P, with W at 0.75 Å beneath it as cut"}, "method": {"name": "r²SCAN on a slab", "program": "dft", "known_error": "In our r²SCAN tests, work functions were 0.2 eV too low on average and up to 0.7 (37 faces of 16 crystals), and five elements' mean surface energies within 21% of measurement; compounds' are untested."}, "notes": ["The surface stress is rough: in our test on one face of a metal, it went from 0.8 to 1.9 N/m with the mesh and the thickness.", "The cut breaks 21.4 W–P (2.46 to 2.56 Å) and 10.7 W–W (2.85 Å) bonds per nm², besides 10.7 P–P (2.81 Å) contacts, for the two new faces together.", "The slab is bare and stoichiometric. A learned potential (PET-OMat) chose its cut and starting positions, from which r²SCAN relaxed it. A reconstruction may have been missed, and no other thickness was tried.", "The values leave out spin–orbit coupling.", "The remaining notes are on the crystal's structure and ground state.", "A real form can lie above another if it is made at high pressure or temperature. DFT can also misrank two forms, as r²SCAN puts rutile above anatase, and hcp Co above bcc."], "structure": {"cell": {"a": 5.738, "b": 3.265, "c": 6.208}, "sites": [["W", "4c", 0.0137, 0.25, 0.1875], ["P", "4c", 0.1851, 0.25, 0.5673]], "relaxed_in": "r²SCAN", "starting_structure": "a calculated one from the Materials Project", "slab": {"atoms": 24, "thickness_A": 18.6, "surface_cell": {"a": 3.26, "b": 5.74, "gamma": 90.0}}}, "values": {"surface_energy_J_per_m2": 2.31, "work_function_eV": 4.87, "tensile_surface_stress_averaged_over_directions_N_per_m": 3.6, "outer_atoms_move_out_from_slab_middle_A": {"P": -0.04}}, "ground_state": {"method": "r²SCAN", "program": "dft", "energy_above_hull_meV_per_atom": 34, "magnetic_order": "none"}, "notes_on_the_results": {"notes": ["The remaining notes are on the crystal's structure and ground state.", "The crystal lies 34 meV per atom above another structure of this formula, one built by analogy with a form of MoP, in space group P-6m2."]}, "run_times": {"this_property": ["The learned potential PET-OMat, first guess at the structure, which DFT may not use (8 atoms): 8 s on 4 vCPUs (Intel Xeon).", "The learned potential PET-OMat, screening and relaxations of candidate slabs, 3 runs (at most 112 atoms): from 33 s (1 face) to 2.4 min (14 faces) on 16 vCPUs, summing to 3.5 min.", "r²SCAN relaxation in a fixed cell (24 atoms, 60 k-points, cell with vacuum, 6 steps): 24 s on 16 vCPUs (AMD EPYC).", "r²SCAN single point, 2 runs: 38 s (8 atoms, 1,904 k-points) and 2.4 min (24 atoms, 119 k-points, cell with vacuum) on 4 vCPUs (Intel Xeon).", "r²SCAN relaxation in a fixed cell, 3 runs (24 atoms, cell with vacuum): from 22 s (72 k-points, 6 steps) to 26 s (72 k-points, 5 steps) on 16 vCPUs (AMD EPYC), summing to 71 s.", "r²SCAN single point, 5 runs: from 9 s (8 atoms, 1,836 k-points) to 29 s (24 atoms, 153 k-points, cell with vacuum) on 16 vCPUs (AMD EPYC), summing to 96 s.", "Together these used 2.0 vCPU-hours.", "These runs were for 4 cuts of its faces together."]}}